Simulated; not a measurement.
{"formula": "Ti2GeSi3", "space_group": "Pmmn", "property": "dilute substitutional solute", "of": {"solute": "B", "on_the_site_of": "Si"}, "method": {"name": "r²SCAN supercell, relaxed in a fixed cell and corrected for its strain", "program": "dft", "known_error": "In pure non-magnetic metals, plain r²SCAN missed 22 measured heats of solution by 0.13 eV on average and up to 0.5, 32 changes of volume by 0.6 Å³ and up to 3.8, with transition metals' the worst, and 18 bindings with a vacancy by 0.07 eV and up to 0.2, and all three heats at saturation were 0.3 to 0.7 eV too high; no compound was checked."}, "notes": ["One atom of B took the place of one of Si in a supercell of 96 atoms that repeats every 10.1 Å, and the atoms were relaxed in the fixed cell. Each of three unlike sites was calculated.", "No site between the atoms was calculated, and B usually prefers one in a metal. Each relaxation kept its starting symmetry, so a lower form with less would have been missed. Zero-point motion and the entropy of vibrations are left out.", "An element's sites are numbered in the order in which the structure lists them."], "structure": {"origin_choice": 2, "cell": {"a": 3.553, "b": 3.582, "c": 13.816}, "sites": [["Ti", "2a", 0.25, 0.25, 0.1443], ["Ti", "2b", 0.25, 0.75, 0.3567], ["Ge", "2a", 0.25, 0.25, 0.8074], ["Si", "2a", 0.25, 0.25, 0.4999], ["Si", "2b", 0.25, 0.75, 0], ["Si", "2b", 0.25, 0.75, 0.6856]], "relaxed_in": "r²SCAN", "starting_structure": "an ordered model of a disordered alloy, made by putting other elements into a structure from the Materials Project or the Crystallography Open Database and relaxing it with the learned potential PET-OMat"}, "values": {"replaces": "Si", "site": ["Si", "2b", 0.25, 0.75, 0.6856], "heat_of_solution_from_its_element_eV": 0.57, "chemical_potential_of_the_replaced_atom_for_that_heat_from_its_element_eV": -0.05, "heat_of_solution_at_saturation_eV": 1.47, "change_of_volume_Å3_per_solute_atom": -7.5}, "ground_state": {"method": "r²SCAN", "program": "dft", "energy_above_hull_meV_per_atom": 38, "magnetic_order": "none"}, "notes_on_the_results": {"notes": ["Its heat of solution on Si3 is 0.57 eV, counted from α-rhombohedral B (space group R-3m). That is for the growth of the host that favours the solute most, with a chemical potential, counted from the element at 0 K, of −0.05 eV for Si, in equilibrium with elemental Ge and solid TiSi from the Materials Project. It would be 1.25 eV on Si1 and 1.27 eV on Si2. At saturation the heat on Si3 is 1.47 eV, with chemical potentials, counted from the elements at 0 K, of −0.90 eV for B and −0.05 eV for Si, in equilibrium with elemental Ge, solid TiSi from the Materials Project and solid TiB₂ from the Materials Project. The higher that is, the less dissolves there. The other elements' sites weren't calculated, and may be cheaper. The host lies 38 meV per atom above its competing phases, which set the chemical potentials. Its own atoms' are on average that much higher, and one element's may be several times that, which would shift the heats.", "Relaxing moves the nearest atoms: 2 Ge by 0.12 Å inwards on average; 6 Ti by 0.05 Å inwards on average. By the cell's stress and the host's bulk modulus, each atom of B would shrink the crystal by 7.5 Å³, or 51% of a mean atom's volume. For the fixed cell's strain, 0.01 eV has been taken off its energy there. No moment was put on the solute."]}, "run_times": {"this_property": ["Choice of a supercell: 3 s on 16 vCPUs (AMD EPYC).", "r²SCAN single point, 9 runs: from 12 s (12 atoms, 864 k-points) to 3.7 min (96 atoms, 108 k-points) on 16 vCPUs (AMD EPYC), summing to 16 min.", "r²SCAN relaxation in a fixed cell, 6 runs (96 atoms, 16 k-points): from 58 s (4 steps) to 94 s (5 steps) on 16 vCPUs (AMD EPYC), summing to 7.5 min.", "Together these used 6.4 vCPU-hours.", "Its runs, timed or not, include those on the perfect crystal, but not any shared ones behind its elements' energies and its competing phases."]}}